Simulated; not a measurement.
{"fragment": "Co(CH3CH(CH3)NCHCHNC(CH3)CH3)", "formula": "CoC8H15N2", "face": "CoAl(110)", "about": "Part of a network of reactions for the thermal atomic layer deposition of CoAl on itself. The slab was cut from the crystal at rev-vdW-DF2's lattice (a = 2.839 Å), and is 6.2 Å thick, with its lowest 50% of atoms held and Al and Co outermost. It's the face that NiAl and RhAl have lowest in rev-vdW-DF2, and its surface energy is 5% above that of CoAl's own lowest, (210), at the middle of the film's range of chemical potentials. In rev-vdW-DF2's tests of this slab with Cl, CO and an adatom, a finer k-mesh than the energies' moved an energy of adsorption by up to 0.02 eV (0.8%), a wider cell (where the site was the same) by 0.006 eV (0.3%), and more held layers by 0.04 eV (1.9%), where the percentages are of those energies' mean size. The clean slab has no moment in rev-vdW-DF2, but r²SCAN+rVV10 has a magnetic state that is 41 meV an atom lower, which isn't used.", "method": "Plane-wave PAW DFT. rev-vdW-DF2 made the structures and vibrations, from starts that learned potentials proposed, and r²SCAN+rVV10, optB88-vdW and RPBE are single points on those structures. optB88-vdW is close kin to rev-vdW-DF2, so their agreement shows little, and RPBE has no dispersion, so it binds large fragments too weakly. A star marks what is adsorbed. Each fragment is alone in its cell on a clean face, where a film that grows is crowded and rough. Energies are electronic, with no zero-point energy unless they say so. The slab is Al56Co56, with its lowest 56 atoms held, in a cell of 1.60 nm² by 25 Å, with a dipole correction. Its k-mesh is 2×2 shifted for structures and 2×2 shifted for energies, which are extrapolated from a Gaussian smearing of 0.2 eV. Each energy had a search for lower electronic states. rev-vdW-DF2's also tested for a magnet, and the other methods have spin only where it found one. Free molecules and solids were relaxed in rev-vdW-DF2 too, in cells and meshes of their own, and each method has one cutoff for them and the slab. Atoms count as bonded within 1.22 times the sum of their covalent radii plus 0.1 Å, and hollows of different stacking aren't told apart. Wavenumbers are with the slab held still, so by the reduced mass the stretch of a bond to one of its atoms is too low, by up to about half where that atom is much the lighter.", "search": "The learned potential PET-MAD relaxed 112 starts, which were made by docking it at random sites. It then tried 96 changes to the lowest. Another learned potential relaxed 144 more starts. DFT relaxed 4 of the proposed structures.", "known_errors": ["Against 9 binding energies of H, O and small molecules on Ru, Rh and Ir, derived from measurements, the mean absolute error was 0.33 eV (29% of the mean size) in rev-vdW-DF2, 0.49 (43%) in r²SCAN+rVV10, 0.33 (29%) in optB88-vdW and 0.29 (25%) in RPBE. In rev-vdW-DF2, all of them were too strong. RPBE's error is mostly that of NH₃ and two alkanes, which it binds too weakly or not at all. In rev-vdW-DF2, 7 differences between them of over 0.2 eV (0.61 on average) were 25% off, and 100% had the right sign. So rev-vdW-DF2 missed our pass mark (0.2 eV and 25%, with differences under 50% off and 85% right in sign). Trends between faces are barely tested. No measured case had a halogen, a precursor or a large ligand, or was on Mo or a compound.", "In all 26 whole reactions that were checked against tabulated enthalpies (of metal halides, carbonyls and RuO₄), all four methods put the way from the gaseous precursor to the film too far uphill, by a mean 1.6 to 1.9 eV a molecule (47% to 57% of the mean size). Their spread doesn't show this error, and how it's shared among the steps is unknown.", "A random 75 early fragments were searched again, about three times as hard and from another seed. In rev-vdW-DF2 that found a state over 0.1 eV lower (3% of a mean formation energy) in 6 of them, by at most 0.8 eV. The larger ones among them had had about 50 to 65 starts on PET-MAD, where later ones have 112."], "first_starts_that_became_something_else_on_PET-MAD": {"Co(CH3CH(CH3)NCHCNC(CH3)CH3)* + H*": 6, "Co(CH3CH(CH3)NCCHNC(CH3)CH3)* + H*": 3, "CoH(CH3CH(CH3)NCHCNC(CH3)CH3)*": 2, "Co(CH3CH(CH3)NCH)(CH3C(CH3)NCH)*": 2, "others": 2}, "formation_energy_eV": {"reaction": "Co(solid) + 8 CH4(g) + 2 NH3(g) → Co(CH3CH(CH3)NCHCHNC(CH3)CH3)* + 11.5 H2(g)", "rev-vdW-DF2": 6.89, "optB88-vdW": 6.78, "RPBE": 10.11, "range": "3.33 eV, 42% of their mean size (0.11 eV without RPBE)", "signs": "agree"}, "in_rev-vdW-DF2": {"bonded": "Co to 2 Al and 1 Co; C to 1 Co; C to 1 Al and 1 Co; N to 1 Co", "bonds_to_the_slab_Å": {"Co1–Al(s)": [2.26, 2.46], "Co1–Co(s)": [2.41], "C12–Co(s)": [2.06], "C14–Co(s)": [2.08], "C14–Al(s)": [2.48], "N16–Co(s)": [1.94]}, "own_bonds_Å": {"C2–C6": 1.49, "C6–C7": 1.5, "Co1–N11": 1.94, "C6–N11": 1.3, "N11–C12": 1.44, "C12–C14": 1.45, "Co1–N16": 1.9, "C14–N16": 1.45, "N16–C17": 1.49, "C17–C19": 1.52, "C17–C23": 1.53}, "bader_charge_e": -0.9, "bader_charges_e": {"Co1": -0.13, "C2": 0.01, "C6": 0.6, "C7": 0.0, "N11": -1.16, "C12": 0.16, "C14": 0.05, "N16": -0.97, "C17": 0.31, "C19": 0.01, "C23": 0.02}, "work_function_eV": {"clean": 5.01, "with_it": 3.85}, "d_band_centre_of_the_bonded_atoms_when_clean_eV": -0.72, "moment_of_the_cell_μB": 1.02, "largest_move_of_a_slab_atom_Å": 0.26, "wavenumbers_cm-1": "63 67 74 88 94 99 123 130 149 155 181 200 213 216 250 265 295 304 385 396 403 436 445 509 531 571 601 687 803 820 840 878 900 907 920 930 953 971 1042 1047 1065 1092 1106 1120 1144 1249 1271 1291 1298 1332 1341 1344 1353 1360 1397 1399 1408 1411 1425 1430 1440 1447 1568 2831 2847 2908 2910 2930 2935 2943 2962 2966 2987 3001 3011 3024 3036 3057", "poses_and_their_eV_above_it_on_the_structures_mesh": [["Co to 2 Al and 1 Co; C to 1 Co; C to 1 Al and 1 Co; N to 1 Co", 0.0], ["Co to 2 Al and 1 Co; C to 1 Co; C to 1 Al and 1 Co; N to 1 Co", 0.07], ["Co to 2 Al and 1 Co; N to 1 Co; C to 1 Co (×2); H to 1 Co", 0.14], ["Co to 2 Al and 1 Co; C to 1 Co (×3); N to 1 Al; N to 1 Co", 0.3]], "structure_Å": "Co1 0.00 0.00 1.68; C2 -2.59 0.87 3.50; H3 -2.52 1.00 4.60; H4 -1.79 1.45 3.01; H5 -3.56 1.29 3.19; C6 -2.51 -0.57 3.15; C7 -3.58 -1.49 3.65; H8 -3.17 -2.24 4.34; H9 -4.36 -0.92 4.17; H10 -4.06 -2.04 2.81; N11 -1.49 -0.99 2.44; C12 -1.34 -2.37 2.05; H13 -1.99 -3.10 2.55; C14 0.04 -2.72 1.81; H15 0.41 -3.66 2.25; N16 0.97 -1.62 1.86; C17 1.99 -1.73 2.95; H18 2.65 -2.59 2.69; C19 2.81 -0.46 3.06; H20 3.32 -0.21 2.11; H21 2.17 0.40 3.32; H22 3.58 -0.57 3.84; C23 1.32 -2.03 4.30; H24 0.63 -1.21 4.57; H25 2.08 -2.10 5.08; H26 0.75 -2.97 4.29; Al(s) 1.19 1.30 -0.04; Al(s) -1.24 -0.33 -0.18; Co(s) 1.20 -1.22 -0.02; Co(s) -1.07 -2.83 0.05; Al(s) 1.22 -3.77 -0.10"}, "notes_on_the_results": {"doubts": ["It has a moment, but r²SCAN+rVV10 would make the whole slab a magnet. So that method ran without spin, and its energy includes rev-vdW-DF2's change with spin, of -0.12 eV.", "The solid metal has r²SCAN+rVV10's own change with spin, which is larger than rev-vdW-DF2's. So no energy against it is given in that method where the surface takes rev-vdW-DF2's."]}, "run_times": ["a search for a fragment's poses with the learned potential PET-MAD (138 atoms): 834 s on 16 vCPUs (AMD EPYC).", "relaxations with a learned potential, and not DFT (138 atoms): 37 s on one shared H100.", "rev-vdW-DF2 relaxation of a slab, 5 runs (112 to 138 atoms): 90 to 1,231 s each on 16 vCPUs (AMD EPYC, Intel Xeon).", "rev-vdW-DF2 single point on a slab, with a search for lower electronic states, 4 runs (112 to 138 atoms): 39 to 1,144 s each on 16 vCPUs (AMD EPYC, Intel Xeon).", "r²SCAN+rVV10 single point on a slab, with a search for lower electronic states, 2 runs (112 to 138 atoms): 160 to 229 s each on 16 vCPUs (AMD EPYC).", "optB88-vdW single point on a slab, with a search for lower electronic states, 2 runs (112 to 138 atoms): 59 to 4,844 s each on 16 vCPUs (AMD EPYC, Intel Xeon).", "RPBE single point on a slab, with a search for lower electronic states, 2 runs (112 to 138 atoms): 37 to 3,655 s each on 16 vCPUs (AMD EPYC, Intel Xeon).", "rev-vdW-DF2 force constants of an adsorbate by finite differences in the DFT code, 5 runs (138 atoms): 1,290 to 5,172 s each on 16 vCPUs (AMD EPYC, Intel Xeon)."]}